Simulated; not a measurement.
{"formula": "Ba2Te3O10", "space_group": "C2/m", "property": "electric field gradients and quadrupole couplings", "method": {"name": "r²SCAN", "program": "dft", "known_error": "In our tests on 74 crystals, 83 quadrupole couplings of various elements lay typically 10% from the measured ones, and within 25% four times in five, though small ones can be far off."}, "notes": ["The gradients are for atoms at rest. Vzz is the tensor's principal value of largest size. A coupling is the size of eQVzz/h, for the isotope's tabulated quadrupole moment Q (Stone, IAEA, INDC(NDS)-0833, 2021). A site's number counts its element's sites in the structure's order.", "Spin–orbit coupling is left out, which can move the gradients at and beside Te. In our tests it moved some heavy elements' by next to nothing, and Bi's in Bi₂Se₃ by over half."], "caution": "Some of these results are doubtful; see the notes after them.", "structure": {"cell": {"a": 18.703, "b": 5.958, "c": 8.649, "beta": 111.46}, "sites": [["Ba", "4i", 0.1209, 0, 0.7309], ["Ba", "4i", 0.2095, 0, 0.3071], ["Te", "4g", 0, 0.2541, 0], ["Te", "4i", 0.3205, 0, 0.9939], ["Te", "4i", 0.4211, 0, 0.5321], ["O", "4e", 0.25, 0.25, 0], ["O", "4h", 0, 0.2922, 0.5], ["O", "4i", 0.0246, 0, 0.1595], ["O", "4i", 0.274, 0, 0.7647], ["O", "4i", 0.3572, 0, 0.2289], ["O", "4i", 0.468, 0, 0.7601], ["O", "8j", 0.1133, 0.2474, 0.0104], ["O", "8j", 0.1475, 0.2657, 0.4998]], "relaxed_in": "r²SCAN", "starting_structure": "a calculated one from the Alexandria database"}, "values": {"sites": {"Ba1": {"Vzz_1e21_V_per_m2": -7.6, "asymmetry": 0.93, "isotope": "137Ba", "quadrupole_coupling_size_MHz": 43.4, "highest_NQR_line_MHz": 24.6}, "Ba2": {"Vzz_1e21_V_per_m2": 4.35, "asymmetry": 0.02, "isotope": "137Ba", "quadrupole_coupling_size_MHz": 24.8, "highest_NQR_line_MHz": 12.4}, "Te1": {"Vzz_1e21_V_per_m2": -32.8, "asymmetry": 0.45}, "Te2": {"Vzz_1e21_V_per_m2": -25.5, "asymmetry": 0.13}, "Te3": {"Vzz_1e21_V_per_m2": 14.6, "asymmetry": 0.27}, "O1": {"Vzz_1e21_V_per_m2": 16.4, "asymmetry": 0.14, "Vzz_axis": "towards a neighbouring Te", "isotope": "17O", "quadrupole_coupling_size_MHz": 10.2, "highest_NQR_line_MHz": 3.03}, "O2": {"Vzz_1e21_V_per_m2": 11.1, "asymmetry": 0.88, "Vzz_axis": "along a", "isotope": "17O", "quadrupole_coupling_size_MHz": 6.89, "highest_NQR_line_MHz": 1.86}, "O3": {"Vzz_1e21_V_per_m2": 9.56, "asymmetry": 0.94, "Vzz_axis": "along b", "isotope": "17O", "quadrupole_coupling_size_MHz": 5.91, "highest_NQR_line_MHz": 1.58}, "O4": {"Vzz_1e21_V_per_m2": 15.4, "asymmetry": 0.02, "Vzz_axis": "towards a neighbouring Te", "isotope": "17O", "quadrupole_coupling_size_MHz": 9.52, "highest_NQR_line_MHz": 2.86}, "O5": {"Vzz_1e21_V_per_m2": 16.8, "asymmetry": 0.03, "Vzz_axis": "towards a neighbouring Te", "isotope": "17O", "quadrupole_coupling_size_MHz": 10.4, "highest_NQR_line_MHz": 3.13}, "O6": {"Vzz_1e21_V_per_m2": 13.1, "asymmetry": 0.37, "Vzz_axis": "towards a neighbouring Te", "isotope": "17O", "quadrupole_coupling_size_MHz": 8.13, "highest_NQR_line_MHz": 2.38}, "O7": {"Vzz_1e21_V_per_m2": 11.0, "asymmetry": 0.42, "Vzz_axis": "towards a neighbouring Te", "isotope": "17O", "quadrupole_coupling_size_MHz": 6.8, "highest_NQR_line_MHz": 1.98}, "O8": {"Vzz_1e21_V_per_m2": 14.7, "asymmetry": 0.05, "Vzz_axis": "towards a neighbouring Te", "isotope": "17O", "quadrupole_coupling_size_MHz": 9.11, "highest_NQR_line_MHz": 2.73}}}, "ground_state": {"method": "r²SCAN", "program": "dft", "energy_above_hull_meV_per_atom": 102, "magnetic_order": "none"}, "notes_on_the_results": {"notes": ["By Löwdin's projections, O1's p orbital along the axis of Vzz holds 1.44 electrons, and the two across it 1.84 each on average; O4's p orbital along the axis of Vzz holds 1.40 electrons, and the two across it 1.80 each on average; O5's p orbital along the axis of Vzz holds 1.41 electrons, and the two across it 1.82 each on average. These counts move charge from anions to cations, so they compare only between sites with like neighbours, and to about 0.03 electron. In our tests such counts followed large changes of a gradient, but not always those of about 10%.", "Where the asymmetry is near 1, Vzz's sign and axis say little.", "The remaining notes are on the crystal's structure and ground state.", "At its size, the gap in r²SCAN is typically 20 to 40% too narrow, by our tests, and can be under half the real one."]}, "run_times": {"this_property": ["r²SCAN single point with electric field gradients (30 atoms, 100 k-points): 10 s on 16 vCPUs (AMD EPYC).", "r²SCAN single point (30 atoms, 100 k-points): 22 s on 16 vCPUs (AMD EPYC).", "Together these used 8.5 vCPU-minutes."]}}